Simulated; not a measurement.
{"formula": "Ti2VCo", "space_group": "Fm-3m", "property": "magnetocrystalline anisotropy and orbital moments", "method": {"name": "r²SCAN with spin–orbit coupling, by second variation with a local stand-in for r²SCAN's exchange–correlation kernel in the spins' response", "program": "dft", "known_error": "We haven't tested its orbital moments against measurements."}, "notes": ["In the calculated order, spins are opposed in all of the Co–V pairs at 3.06 Å and in none of the Co–Co pairs at 4.33 Å. The real crystal's pattern can be another.", "Orbital moments are means over a site's atoms, within atomic spheres, in second variation, and positive where parallel to the atom's spin.", "The finest k-mesh has 729 points, with 45 empty bands and a smearing of 0.1 eV.", "The remaining notes are on the crystal's structure and ground state.", "r²SCAN puts the magnetic metals Cr, Fe and Co too low in energy beside many of their compounds, so one that has been made can seem unstable, most of all where that element is among its competing phases.", "r²SCAN can give a metal moments that are too large, or that the real one lacks, and can choose the wrong order."], "caution": "The crystal's structure or ground state is in some doubt; see the notes after the results.", "structure": {"cell": {"a": 6.123}, "sites": [["Ti", "8c", 0.25, 0.25, 0.25], ["V", "4a", 0, 0, 0], ["Co", "4b", 0.5, 0.5, 0.5]], "relaxed_in": "r²SCAN", "starting_structure": "a calculated one from the Alexandria database"}, "values": {"anisotropy_constant_MJ_per_m3": null, "spin_magnetisation_T": 0.38, "orbital_moments_μB": {"spins along a": {"Ti": -0.003, "V": -0.017, "Co": 0.028}}}, "ground_state": {"method": "r²SCAN", "program": "dft", "energy_above_hull_meV_per_atom": 54, "magnetic_order": "ferrimagnetic", "kind_of_order_is_decided_in_this_method": false}, "notes_on_the_results": {"notes": ["Spin–orbit coupling is added to the collinear state by second variation. In r²SCAN the spin moments within atomic spheres are Ti 0.12, V 1.97, Co −0.94 μB.", "The crystal and its order are cubic, so to second order in the coupling no direction is favoured. The fourth-order constant that is left isn't calculated. In a metal it is usually some hundredths of a MJ/m³, but can be much more where an atom has a large orbital moment.", "The remaining notes are on the crystal's structure and ground state.", "Another structure of this formula, one from Alexandria in space group P4/mmm, lies 47 meV per atom below the crystal.", "The magnetic order is undecided, since the lowest states are too close to rank with confidence."]}, "run_times": {"this_property": ["r²SCAN single point with force-theorem magnetic anisotropy (4 atoms, 9×9×9 k-mesh, spin-polarised): 22 s on 4 vCPUs (Intel Xeon)."]}}